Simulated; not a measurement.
{"formula": "Ag2Mn3V3O12", "space_group": "C2/c", "property": "refractive index and optical absorption", "method": {"name": "r²SCAN+U by independent particles, moved to HSE06's gap, without excitons, local fields, phonons or spin–orbit coupling", "program": "dft", "known_error": "We have no test on magnets, and in our tests on 54 other crystals with direct gaps over 1.2 eV, it missed the refractive index measured below the gap by 3% on average."}, "notes": ["HSE06 can hold up moments and open a false gap in a compound that is really a metal, as many with one d electron or a mixed valence are.", "The onsets share the error of HSE06's gap. In our tests on 44 magnetic insulators of 3d metals, HSE06 missed the measured gap, mostly an edge of absorption, by 0.7 eV on average, and was usually too wide.", "Coordinates of k are in the reciprocal axes of the conventional cell.", "The remaining notes are on the crystal's structure and ground state.", "In our tests on oxides of divalent Mn or Ni, the gap in r²SCAN with a U was mostly too narrow, by up to 1.8 eV.", "r²SCAN+U can choose the wrong magnetic order, or give one to a crystal that really has none."], "caution": "Some of these results are doubtful; see the notes after them.", "structure": {"cell": {"a": 11.863, "b": 13.162, "c": 6.831, "beta": 111.93}, "sites": [["Ag", "4a", 0, 0, 0], ["Ag", "4e", 0, 0.4967, 0.25], ["Mn", "4e", 0, 0.7703, 0.25], ["Mn", "8f", 0.209, 0.3394, 0.6197], ["V", "4e", 0, 0.2066, 0.25], ["V", "8f", 0.2279, 0.3883, 0.1209], ["O", "8f", 0.0411, 0.2781, 0.4817], ["O", "8f", 0.1146, 0.1271, 0.2525], ["O", "8f", 0.1216, 0.099, 0.8233], ["O", "8f", 0.1575, 0.4951, 0.6019], ["O", "8f", 0.1613, 0.3262, 0.8806], ["O", "8f", 0.2154, 0.3183, 0.3272]], "relaxed_in": "r²SCAN+U (U = 1.7 eV on Mn and 1 eV on V)", "starting_structure": "a calculated one from the Materials Project"}, "values": {"refractive_index_at_long_wavelengths": 2.42, "electronic_permittivity": 5.88, "refractive_index_at_589_nm": 2.52, "refractive_index_at_589_nm_by_polarisation": {"at 25° from c": 2.26, "along b": 2.34, "at 47° from a": 2.9}, "birefringence_at_long_wavelengths": 0.144, "birefringence_at_589_nm": 0.64, "abbe_number": null, "onset_of_direct_absorption_at_1_per_μm_eV": 1.25, "onset_above_band_gap_eV": 0.05, "onset_of_direct_absorption_at_10_per_μm_eV": 1.5, "direct_absorption_at_589_nm_per_μm": 5.2, "efficiency_of_an_ideal_solar_cell_0.5_μm_thick_by_direct_absorption_percent": 31.1}, "ground_state": {"method": "r²SCAN+U", "program": "dft", "energy_above_hull_meV_per_atom": 2, "magnetic_order": "ferromagnetic"}, "notes_on_the_results": {"notes": ["Every transition is moved up by 0.87 eV, which makes the least direct gap 1.22 eV, as in HSE06. The band gap in HSE06 is 1.20 eV, and without phonons nothing is absorbed between the two.", "The transition across r²SCAN+U's least direct gap, at the zone-boundary point k = (0.5, 0.5, −0.5), is weak: its Kane energy 2|p|²/m is 0.01 eV, as a mean over polarisations. No transition at that point up to 3.0 eV higher has a mean Kane energy of 1 eV.", "The polarisations' onsets lie close together: their spread, from where one reaches 1 per μm to where all do, is 0.06 eV.", "Up to 8 eV, the mean ε₂, smoothed, has peaks of 2.5 at 1.5 eV, 1.8 at 2.2 eV, 3.1 at 3.9 eV and 4.8 at 5.9 eV.", "Light of 589 nm lies above the direct gap, so the index there is the real part of a complex one, which we haven't tested and which can change fast with the wavelength. The mean index doesn't rise from 656 nm to 486, where it is 2.43 and 2.32, so it has no Abbe number.", "Sunlight (AM1.5G) offers 40.0 mA/cm² above the band gap of 1.20 eV, of which a film 500 nm thick on a mirror, with no reflection at its front, absorbs 37.4. With only the radiative loss of a perfect absorber with that gap, a film's efficiency would be 31.1%. That is as uncertain as the absorption near the edge.", "The shift exceeds the gap that it corrects, so the strength of the absorption near the edge is uncertain. Where that absorption is strong, the index is uncertain too, even at long wavelengths. In a magnet one shift for all transitions is crude, and those within an ion's own shell, which colour many such crystals, are missing. Its magnetic order, with its orbitals, has less symmetry than the given structure, and so adds to any difference between polarisations. Domains, or warmth, would average that part out.", "The remaining notes are on the crystal's structure and ground state.", "A distortion to a lower symmetry shifts atoms by up to 0.08 Å, which is averaged out in the structure that is given."]}, "run_times": {"this_property": ["HSE06 single point with band energies (40 atoms, 18 k-points, bands at 6 k-points, spin-polarised): 3.4 min on 32 vCPUs (AMD EPYC).", "r²SCAN+U single point with independent-particle optics, 2 runs (40 atoms, 96 k-points, spin-polarised): 4.5 min (1 k-point for the optics, 106 empty bands) and 95 min (171 empty bands) on 16 vCPUs (AMD EPYC).", "Together these used 28 vCPU-hours."]}}